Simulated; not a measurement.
{"formula": "EuY2Si3O10", "space_group": "P-1", "property": "relaxed structure and formation energy", "method": {"name": "r²SCAN", "program": "dft", "known_error": "On oxides and halides in our tests, it missed measured formation enthalpies by 0.07 eV per atom and volumes by 1% on average. Its competing phases and elements may have used any of our builds. Put on one zero, their energies agreed within 0.13 meV per atom in nine of ten, but about one magnetic run in fifty ended in another state."}, "notes": ["A learned potential took the relaxation's first steps, and DFT finished it. No distortion of lower symmetry was looked for, except any that an order of spins or orbitals brings, so the crystal may be unstable against one.", "The hull is built from a list of measured and predicted phases of these elements, in the same method. Most of those were relaxed by a learned potential and then loosely by DFT, which in a few left the potential's cell as it was.", "In our tests the cohesive energies of 22 transition metals missed by 0.4 eV per atom on average, and a compound carries its elements' errors in proportion.", "A label such as Y1 counts that element's sites, in the structure's order.", "Our list of phases has no other structure of this formula, so none was compared.", "r²SCAN can make the volume of a compound of divalent Eu 5% too small.", "r²SCAN can choose the wrong magnetic order, or give one to a crystal that really has none."], "caution": "Some of these results are doubtful; see the notes after them.", "values": {"formation_energy_eV_per_atom": -3.417, "energy_above_hull_meV_per_atom": 0, "cohesive_energy_eV_per_atom": 6.72, "band_gap_eV": 0.89, "gap_is_direct": true, "least_direct_gap_eV": 0.89, "density_g_per_cm3": 4.64, "volume_Å3_per_atom": 12.85, "magnetic_order": "ferromagnetic", "kind_of_order_is_decided_in_this_method": false, "net_moment_μB_per_formula_unit": 7.0, "dimensions_of_bonding": 3, "is_polar": false, "nearest_neighbours_Å": {"Si–O": 1.6, "Y–O": 2.18, "Eu–O": 2.49}, "neighbours": {"Eu": "8 O at 2.49 to 2.79 Å [1 more O at 3.26 Å]", "Y1": "6 O at 2.18 to 2.35 Å [YO₆ octahedron, angles 74 to 107°]", "Y2": "7 O at 2.25 to 2.54 Å [1 more O at 3.39 Å]", "Si1, Si2 and Si3": "4 O at 1.60 to 1.67 Å [SiO₄ tetrahedron, angles 102 to 121°]", "O1": "1 Si at 1.61 Å, 1 Y at 2.23 Å and 2 Eu at 2.54 and 2.69 Å", "O2 and O5": "1 Si at 1.60 to 1.62 Å, 1 Y at 2.24 to 2.25 Å and 1 Eu at 2.51 to 2.79 Å", "O3": "2 Si at 1.64 and 1.67 Å (138° apart) and 1 Eu at 2.65 Å", "O4": "2 Si at 1.63 and 1.66 Å (136° apart)", "O6 and O8": "1 Si at 1.63 to 1.65 Å, 2 Y at 2.30 to 2.45 Å and 1 Eu at 2.69 to 2.71 Å", "O7": "1 Si at 1.63 Å and 3 Y (1 at 2.35, 1 at 2.38 and 1 at 2.54 Å)", "O9": "1 Si at 1.63 Å and 2 Y at 2.25 and 2.28 Å", "O10": "1 Si at 1.61 Å, 1 Y at 2.18 Å and 1 Eu at 2.49 Å"}, "shortest_distances_of_other_pairs_Å": {"Si–Si": 3.05, "Y–Si": 3.16, "Eu–Si": 3.18, "Eu–Y": 3.58, "Y–Y": 3.69}, "lowest_mixture_of_other_formulas": [{"formula": "Y2Si2O7", "space_group": "C2/m", "share_of_atoms": 0.688, "formation_energy_eV_per_atom": -3.505, "structure_is_from": "the Materials Project"}, {"formula": "EuSiO3", "space_group": "C2/c", "share_of_atoms": 0.312, "formation_energy_eV_per_atom": -3.201, "structure_is_by_analogy": true}], "energy_above_that_mixture_meV_per_atom": -7}, "structure": {"cell": {"a": 6.762, "b": 6.897, "c": 9.276, "alpha": 72.27, "beta": 86.42, "gamma": 87.89}, "sites": [["Eu", "2i", 0.1005, 0.4122, 0.3146], ["Y", "2i", 0.34, 0.2371, 0.6887], ["Y", "2i", 0.3617, 0.7468, 0.9933], ["Si", "2i", 0.1655, 0.861, 0.3319], ["Si", "2i", 0.1719, 0.2287, 0.0401], ["Si", "2i", 0.3781, 0.755, 0.6272], ["O", "2i", 0.0294, 0.2759, 0.6165], ["O", "2i", 0.0329, 0.7071, 0.0397], ["O", "2i", 0.1139, 0.0874, 0.2183], ["O", "2i", 0.2434, 0.8903, 0.4865], ["O", "2i", 0.2669, 0.5451, 0.7147], ["O", "2i", 0.3186, 0.4001, 0.0644], ["O", "2i", 0.3223, 0.1035, 0.9539], ["O", "2i", 0.3306, 0.7441, 0.2505], ["O", "2i", 0.3857, 0.8936, 0.7409], ["O", "2i", 0.412, 0.2959, 0.4465]], "relaxed_in": "r²SCAN", "before_relaxation": {"source": "a guess, made by putting other elements into another crystal's structure, and relaxing or resizing it with learned potentials", "space_group": "P-1", "cell": {"a": 6.766, "b": 6.914, "c": 9.29, "alpha": 72.38, "beta": 86.27, "gamma": 87.78}, "sites": [["Eu", "2i", 0.0997, 0.4171, 0.3137], ["Y", "2i", 0.338, 0.2324, 0.6882], ["Y", "2i", 0.3633, 0.7468, 0.9952], ["Si", "2i", 0.1681, 0.8625, 0.3307], ["Si", "2i", 0.1723, 0.2294, 0.0395], ["Si", "2i", 0.3793, 0.753, 0.6266], ["O", "2i", 0.0271, 0.2735, 0.6176], ["O", "2i", 0.0321, 0.7055, 0.0409], ["O", "2i", 0.1166, 0.0896, 0.2185], ["O", "2i", 0.2482, 0.8897, 0.4849], ["O", "2i", 0.2675, 0.542, 0.7081], ["O", "2i", 0.319, 0.4017, 0.0613], ["O", "2i", 0.3223, 0.1029, 0.9541], ["O", "2i", 0.3335, 0.7446, 0.2502], ["O", "2i", 0.3809, 0.8888, 0.7423], ["O", "2i", 0.408, 0.2948, 0.4455]]}}, "notes_on_the_results": {"notes": ["The lowest orders that were compared lie within 1 meV per magnetic atom of each other, so in this method the crystal would order only below about 10 K, if at all, unless other pairs of spins couple more strongly.", "Through its 8 O, Eu shares a face with 1 Y, edges with 1 Eu, 2 Y and 2 Si, and corners with 2 Y and 5 Si. Through its 6 O, Y1 shares edges with 2 Eu and 2 Y, and corners with 1 Eu and 6 Si. Through its 7 O, Y2 shares a face with 1 Eu, edges with 4 Y and 1 Si, and corners with 1 Eu and 5 Si. Through its 4 O, Si1 shares an edge with 1 Eu, and corners with 2 Eu, 3 Y and 2 Si (Si–O–Si 136 to 138°). Through its 4 O, Si2 shares edges with 1 Eu and 1 Y, and corners with 1 Eu, 4 Y and 1 Si (Si–O–Si 138°). Through its 4 O, Si3 shares corners with 2 Eu, 4 Y and 1 Si (Si–O–Si 136°).", "The formation energy is relative to distorted bcc Eu (antiferromagnetic in r²SCAN), hcp Y (ferromagnetic in r²SCAN, unlike the real metal; the moments lower that metal by about 40 meV per Y atom), diamond Si and O₂ molecules.", "The relaxed crystal is itself among the listed phases, one built by analogy with a form of SrY₂Si₃O₁₀.", "The magnetic order is undecided, since the lowest states are too close to rank with confidence.", "The gap depends on the order: in r²SCAN and on the same k-points, another state, with opposed spins and no net moment, has a gap that is 0.07 eV wider.", "The band gap is direct, at Γ. Both edges of the gap belong to the majority spin. The valence bands are as high at the zone-boundary point k = (0.5, 0, 0.5), to within 0.01 eV. r²SCAN puts europium's filled 4f states too high, so the real gap may be much wider than r²SCAN's. Here k is in the reciprocal axes of the conventional cell."]}, "run_times": {"relaxation_and_ground_state": ["The learned potential PET-OMat, first guess at the structure, which DFT may not use (32 atoms): 15 s on 4 vCPUs (AMD EPYC).", "r²SCAN single point, 23 runs (spin-polarised): from 9 s (32 atoms, 60 k-points, light settings) to 2.2 min (64 atoms, 32 k-points, light settings) on 16 vCPUs, summing to 19 min.", "r²SCAN relaxation (32 atoms, 54 k-points, spin-polarised, 6 steps): 78 s on 16 vCPUs (Intel Xeon).", "r²SCAN single point with band energies, 2 runs (32 atoms, 120 k-points, spin-polarised): 35 s (bands at 22 k-points) and 46 s (bands at 191 k-points) on 16 vCPUs (AMD EPYC).", "Together these used 5.8 vCPU-hours."]}}